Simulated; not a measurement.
{"formula": "Na5FeF8", "space_group": "Cmmm", "property": "refractive index and optical absorption", "method": {"name": "r²SCAN+U by independent particles, moved to HSE06's gap, without excitons, local fields, phonons or spin–orbit coupling", "program": "dft", "known_error": "We have no test on magnets, and in our tests on 54 other crystals with direct gaps over 1.2 eV, it missed the refractive index measured below the gap by 3% on average."}, "notes": ["In a magnet one shift for all transitions is crude, and those within an ion's own shell, which colour many such crystals, are missing.", "The onsets share the error of HSE06's gap. In our tests on 44 magnetic insulators of 3d metals, HSE06 missed the measured gap, mostly an edge of absorption, by 0.7 eV on average, and was usually too wide.", "Coordinates of k are in the reciprocal axes of the conventional cell.", "The remaining notes are on the crystal's structure and ground state.", "In our tests on five chlorides and bromides, the gap in r²SCAN with a U was up to 1.5 eV too narrow. We have tested no fluoride, whose gap may be several eV too narrow.", "r²SCAN+U can choose the wrong magnetic order, or give one to a crystal that really has none."], "caution": "The crystal's structure or ground state is in some doubt; see the notes after the results.", "values": {"refractive_index_at_long_wavelengths": 1.35, "electronic_permittivity": 1.83, "refractive_index_at_589_nm": 1.36, "refractive_index_at_589_nm_by_polarisation": {"along a": 1.36, "along b": 1.35, "along c": 1.37}, "birefringence_at_long_wavelengths": 0.013, "birefringence_at_589_nm": 0.015, "abbe_number": 61, "onset_of_direct_absorption_at_1_per_μm_eV": 5.97, "onset_above_band_gap_eV": 0.83, "onset_of_direct_absorption_at_10_per_μm_eV": 6.61, "direct_absorption_at_589_nm_per_μm": 0, "efficiency_of_an_ideal_solar_cell_0.5_μm_thick_by_direct_absorption_percent": 0.0}, "structure": {"cell": {"a": 6.497, "b": 9.233, "c": 6.544}, "sites": [["Na", "2a", 0, 0, 0], ["Na", "8m", 0.25, 0.25, 0.2403], ["Fe", "2d", 0, 0, 0.5], ["F", "4i", 0, 0.2364, 0], ["F", "4j", 0, 0.2129, 0.5], ["F", "8o", 0.2048, 0, 0.2856]], "relaxed_in": "r²SCAN+U (U = 2.5 eV on Fe)", "starting_structure": "a calculated one, made by putting other elements into a structure from the Materials Project or the Crystallography Open Database and relaxing it with the learned potential PET-OMat"}, "ground_state": {"method": "r²SCAN+U", "program": "dft", "energy_above_hull_meV_per_atom": 39, "magnetic_order": "ferromagnetic", "kind_of_order_is_decided_in_this_method": false}, "notes_on_the_results": {"notes": ["Every transition is moved up by 1.47 eV, which makes the least direct gap 5.86 eV, as in HSE06. The band gap in HSE06 is 5.13 eV, and without a phonon or the flip of a spin nothing is absorbed between the two.", "The transition across r²SCAN+U's least direct gap, at the zone-boundary point k = (0, 0, 0.5), is forbidden or nearly so: its Kane energy 2|p|²/m is under 0.01 eV. No transition at that point up to 3.0 eV higher has a mean Kane energy of 1 eV.", "Some polarisation reaches 1 per μm at 5.95 eV, and at 6.14 eV all of them do, a spread of 0.20 eV. By axis, it is first reached at 5.95 eV along a, 6.02 eV along b and 5.96 eV along c. In between, the strongest absorption falls back to 1.8 per μm, at 6.04 eV.", "Up to 13 eV, the mean ε₂, smoothed by 0.1 eV, has peaks of 0.18 at 6.2 eV, 1.2 at 7.1 eV, 0.96 at 8.3 eV and 1.7 at 9.3 eV.", "The remaining notes are on the crystal's structure and ground state.", "The magnetic order is undecided, since the lowest states are too close to rank with confidence.", "The gap depends on the order: in r²SCAN+U and on the same k-points, another state, with opposed spins and no net moment, has a gap that is 0.05 eV wider."]}, "run_times": {"this_property": ["HSE06 single point with band energies (14 atoms, 36 k-points, bands at 4 k-points, spin-polarised): 28 s on 16 vCPUs (Intel Xeon).", "r²SCAN+U single point with independent-particle optics (14 atoms, 256 k-points, 109 bands, k·p interpolation between the k-points, spin-polarised): 39 s on 16 vCPUs (Intel Xeon).", "r²SCAN+U single point with independent-particle optics (14 atoms, 256 k-points, 1 k-point for the optics, 30 empty bands, spin-polarised): 32 s on 16 vCPUs (Intel Xeon).", "Together these used 26 vCPU-minutes."]}}